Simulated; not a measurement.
{"formula": "Ba2PN3", "space_group": "Cmce", "property": "Bader charges", "method": {"name": "r²SCAN, with Bader's analysis of the density", "program": "our DFT code", "known_error": "In our tests on over 100 crystals, our DFT code's and VASP's mean charges of an element differed by 0.01 e in the median, and by about 0.3 e at most, in perchlorates, where our DFT code's match a calculation with all the electrons."}, "notes": ["A Bader charge is not an oxidation state: in a salt it's usually smaller, and in an alloy it also counts how the atoms share the space.", "Our own script averages the atoms' charges, and gives any maximum of the density on a bond between two like atoms of a non-metal or metalloid to those atoms.", "The remaining notes are on the crystal's structure and ground state.", "The gap in r²SCAN is typically 20 to 30% too narrow, by our tests."], "caution": "The crystal's structure or ground state is in some doubt; see the notes after the results.", "values": {"mean_charges_e": {"Ba": 1.43, "P": 3.39, "N": -2.08}, "mean_basin_volumes_Å3": {"Ba": 23.9, "P": 4.1, "N": 16.2}}, "structure": {"cell": {"a": 5.513, "b": 11.546, "c": 12.626}, "sites": [["Ba", "8f", 0, 0.0529, 0.1425], ["Ba", "8f", 0, 0.1411, 0.5755], ["P", "8f", 0, 0.2406, 0.3265], ["N", "8e", 0.25, 0.2775, 0.25], ["N", "8f", 0, 0.1016, 0.3509], ["N", "8f", 0, 0.1753, 0.9293]], "relaxed_in": "r²SCAN", "starting_structure": "a calculated one from the Alexandria database"}, "ground_state": {"method": "r²SCAN", "program": "our DFT code", "energy_above_hull_meV_per_atom": 41, "magnetic_order": "none"}, "notes_on_the_results": {"notes": ["The remaining notes are on the crystal's structure and ground state.", "The crystal lies 41 meV per atom above another structure of this formula, one built by analogy with a form of Sr₂CrN₃, in space group P-1."]}, "run_times": {"this_property": ["Our DFT code, r²SCAN single point with Bader charges (24 atoms, 147 k-points): 17 s on 16 vCPUs (AMD EPYC)."]}}